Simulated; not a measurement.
{"formula": "AgMgGaF6", "space_group": "P-31c", "property": "Seebeck coefficient against doping and temperature", "of": {"carriers": "electrons"}, "method": {"name": "Boltzmann equation at a constant relaxation time, on HSE06's bands with spin–orbit coupling, as our own script fitted them to its levels and r²SCAN's", "program": "The DFT code and BoltzTraP2 26.3.1", "known_error": "In our only tests with gaps over 1 eV in r²SCAN, on three oxides and TiCoSb, whose gaps reach 2.2 eV, it fell short of all 14 measured coefficients, typically by a third. Our checks add no k-points between the lines that a note describes, so a value can occasionally be off by several times what they show, above all where many bands cross near an edge, as in a supercell."}, "notes": ["Each mass is that of one parabolic band with as many electrons and the same conductivity or Seebeck coefficient.", "The values without an axis are for grains of all orientations side by side.", "While one sign of carrier conducts, the coefficient depends on how the relaxation time changes with energy, and not on its length. The second set of values has scattering in proportion to the density of states, which in doped crystals missed measurements by more, nearly always falling short, and sometimes had the wrong sign.", "The highest power factor is sought among the dopings of 10¹⁷ to 10²¹ per cm³ that give the coefficient the carriers' own sign, and leave the Fermi level within 0.5 eV of the gap.", "Doping only moves the Fermi level in the static crystal's bands, which is crude at 10²¹ per cm³. Phonon drag and polarons are left out, and whether the crystal can be so doped or so heated isn't calculated.", "The remaining notes are on the crystal's structure and ground state.", "r²SCAN puts Cu's and Ag's filled d levels too high, so such a compound's gap is typically 1 to 2 eV too narrow, and can close."], "values": {"net_doping_per_cm3": [1e+18, 1e+19, 1e+20, 1e+21], "seebeck_coefficient_microvolt_per_K": {"300 K": [-414, -223, -73, null], "600 K": [-504, -308, -131, null], "900 K": [-557, -360, -174, null]}, "seebeck_coefficient_with_scattering_by_density_of_states_microvolt_per_K": {"300 K": [-370, -182, null, null], "600 K": [-459, -264, -96, null], "900 K": [-510, -314, -134, null]}, "seebeck_coefficient_by_axis_microvolt_per_K": {"a": {"300 K": [-414, -222, -73, null], "600 K": [-504, -308, -131, null], "900 K": [-557, -360, -174, null]}, "c": {"300 K": [null, null, null, null], "600 K": [-504, -308, -131, null], "900 K": [-557, -360, -174, null]}}, "conductivity_over_relaxation_time_1e18_per_ohm_m_s": {"300 K": [0.052, 0.52, 5.1, null], "600 K": [0.051, 0.51, 5.0, null], "900 K": [0.05, 0.5, 5.0, null]}, "conductivity_over_relaxation_time_by_axis_1e18_per_ohm_m_s": {"a": {"300 K": [0.052, 0.52, 5.1, null], "600 K": [0.051, 0.51, 5.0, null], "900 K": [0.05, 0.5, 4.9, null]}, "c": {"300 K": [null, null, 5.1, null], "600 K": [0.051, 0.51, 5.0, null], "900 K": [0.05, 0.5, 5.0, null]}}, "fermi_level_above_the_conduction_band_bottom_eV": {"300 K": [-0.06, 0.01, 0.14, null], "600 K": [-0.17, -0.05, 0.12, null], "900 K": [-0.31, -0.12, 0.1, null]}, "conductivity_mass_in_electron_masses": {"300 K": [0.54, 0.55, 0.56, null], "600 K": [0.55, 0.55, 0.56, null], "900 K": [0.56, 0.56, 0.57, null]}, "seebeck_mass_in_electron_masses": {"300 K": [0.54, 0.54, 0.54, null], "600 K": [0.54, 0.54, 0.54, null], "900 K": [0.54, 0.55, 0.55, null]}, "highest_power_factor_over_relaxation_time_1e10_W_per_m_K2_s": {"300 K": 3.1, "600 K": null, "900 K": 16}, "doping_at_that_power_factor_per_cm3": {"300 K": 3e+19, "600 K": null, "900 K": 2e+20}, "seebeck_coefficient_at_that_power_factor_microvolt_per_K": {"300 K": -133, "600 K": null, "900 K": -132}, "gap_of_these_bands_eV": 4.47}, "structure": {"cell": {"a": 5.202, "c": 10.284}, "sites": [["Ag", "2b", 0, 0, 0], ["Mg", "2c", "1/3", "2/3", 0.25], ["Ga", "2d", "2/3", "1/3", 0.25], ["F", "12i", 0.0132, 0.3806, 0.6482]], "relaxed_in": "r²SCAN", "starting_structure": "a calculated one from the Alexandria database"}, "ground_state": {"method": "r²SCAN", "program": "dft", "energy_above_hull_meV_per_atom": 28, "magnetic_order": "none"}, "notes_on_the_results": {"notes": ["The bands are r²SCAN's, corrected by a fit to HSE06's own levels at 38 k-points. Near the edges the fit misses a point that is left out of it by about 1 meV, on average.", "The bands have a gap of 4.47 eV, against a gap of 2.89 eV in r²SCAN with spin–orbit coupling.", "Within 0.3 eV of their bottom, the conduction bands have minima at Γ (one valley).", "The sums count the calculated bands' states within 1.2 eV of the band edges, with BoltzTraP2's limit on the Fermi function's argument (fd._FD_XMAX) set to 60. For the second set, our script finds the mean squared velocity at each energy in bins of 0.005 meV, on up to eight randomly shifted k-meshes.", "BoltzTraP2 interpolated the bands from 150 k-points that symmetry leaves distinct, and misses further points near the edges by about 1 meV. The crystal's lattice planes lie up to 10.3 Å apart, so each k-point near a band edge was put on a line of 16 across the zone, at right angles to those planes. As a check, the sums were repeated with lines of half as many, and with a Fourier series that is smoother from one line to the next, each time with other random shifts. That changes the given tables of Seebeck coefficients and conductivities by 5% or less, with a coefficient's size taken as at least 86 μV/K and at most 500. Any that it changes by over 5%, or doesn't give, is null, as is an axis's coefficient wherever its conductivity is. So is any mass or power factor that rests on one, or itself changes by over 10%, or whose best doping isn't settled.", "A Seebeck coefficient is also null where the Fermi level would lie over 0.5 eV beyond the gap, which wasn't calculated."]}, "run_times": {"this_property": ["r²SCAN+SOC single point with band energies, 3 runs (18 atoms, 48 k-points): from 14 s (bands at 40 k-points) to 20 s (bands at 8 k-points) on 16 vCPUs, summing to 50 s.", "Gaussian-process model of a hybrid's correction to the bands, 3 runs: 1 s each on 4 vCPUs (Intel Xeon), summing to 3 s.", "HSE06+SOC single point with band energies, 5 runs (18 atoms, 32 k-points, bands at 6 k-points, light settings): 90 s to 1.8 min each on 32 vCPUs (AMD EPYC), summing to 8.1 min.", "r²SCAN+SOC single point with band energies, 2 runs (18 atoms, 48 k-points, bands at 56 k-points): 44 to 74 s each on 16 vCPUs (Intel Xeon).", "BoltzTraP2, band interpolation and Boltzmann transport, 3 runs (18 atoms, 12 bands): from 22 s to 23 s (both of those: 150 irreducible k-points) on 4 vCPUs (AMD EPYC), summing to 68 s.", "BoltzTraP2, band interpolation and search for valleys (18 atoms, 12 bands, 44 irreducible k-points): 2 s on 4 vCPUs (AMD EPYC).", "Together these used 5.2 vCPU-hours."]}}